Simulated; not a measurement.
{"formula": "NaGdTi2O6", "space_group": "Pmn2_1", "property": "relaxed structure and formation energy", "method": {"name": "r²SCAN", "program": "dft", "known_error": "On oxides and halides in our tests, it missed measured formation enthalpies by 0.07 eV per atom and volumes by 1% on average. Its competing phases and elements may have used any of our builds. Put on one zero, their energies agreed within 0.13 meV per atom in nine of ten, but about one magnetic run in fifty ended in another state."}, "notes": ["A learned potential took the relaxation's first steps, and DFT finished it. No distortion of lower symmetry was looked for, except any that an order of spins or orbitals brings, so the crystal may be unstable against one.", "The hull is built from a list of measured and predicted phases of these elements, in the same method. Most of those were relaxed by a learned potential and then loosely by DFT, which in a few left the potential's cell as it was.", "In our tests the cohesive energies of 22 transition metals missed by 0.4 eV per atom on average, and a compound carries its elements' errors in proportion.", "A label such as O1 counts that element's sites, in the structure's order.", "The relaxed crystal is itself among the listed phases, one from the Materials Project.", "The gap in r²SCAN is typically 20 to 30% too narrow, by our tests.", "r²SCAN can choose the wrong magnetic order, or give one to a crystal that really has none."], "caution": "Some of these results are doubtful; see the notes after them.", "structure": {"cell": {"a": 7.603, "b": 5.49, "c": 5.33}, "sites": [["Na", "2a", 0, 0.2197, 0], ["Gd", "2a", 0, 0.6868, 0.4839], ["Ti", "4b", 0.2474, 0.2361, 0.4848], ["O", "2a", 0, 0.2696, 0.5727], ["O", "2a", 0, 0.7718, 0.9108], ["O", "4b", 0.2035, 0.9493, 0.3027], ["O", "4b", 0.2126, 0.4613, 0.2186]], "relaxed_in": "r²SCAN", "before_relaxation": {"source": "a calculated one from the Materials Project", "space_group": "Pmn2_1", "cell": {"a": 7.666, "b": 5.534, "c": 5.381}, "sites": [["Na", "2a", 0, 0.2211, 0], ["Gd", "2a", 0, 0.6889, 0.4801], ["Ti", "4b", 0.2475, 0.2374, 0.4834], ["O", "2a", 0, 0.2712, 0.5712], ["O", "2a", 0, 0.7708, 0.904], ["O", "4b", 0.2016, 0.9528, 0.2968], ["O", "4b", 0.2109, 0.4661, 0.2198]]}}, "values": {"formation_energy_eV_per_atom": -3.294, "energy_above_hull_meV_per_atom": 26, "cohesive_energy_eV_per_atom": 6.44, "band_gap_eV": 2.84, "gap_is_direct": false, "least_direct_gap_eV": 2.92, "density_g_per_cm3": 5.55, "volume_Å3_per_atom": 11.12, "magnetic_order": "ferromagnetic", "kind_of_order_is_decided_in_this_method": false, "net_moment_μB_per_formula_unit": 7.0, "dimensions_of_bonding": 3, "is_polar": true, "nearest_neighbours_Å": {"Ti–O": 1.88, "Na–O": 2.29, "Gd–O": 2.32}, "neighbours": {"Na": "10 O (8 at 2.29 to 2.68 and 2 at 3.07 Å) [2 more O at 3.18 Å]", "Gd": "8 O at 2.32 to 2.65 Å [1 more O at 3.09 Å]", "Ti": "6 O at 1.88 to 2.10 Å [TiO₆ octahedron, uneven bonds, angles 83 to 98°]", "O1": "2 Ti at 1.95 Å (150° apart), 1 Na at 2.29 Å and 1 Gd at 2.34 Å", "O2": "2 Ti at 1.96 Å (157° apart), 1 Gd at 2.32 Å and 2 Na at 2.50 and 3.07 Å", "O3": "2 Ti at 1.88 and 2.01 Å (146° apart), 1 Gd at 2.32 Å and 2 Na at 2.65 and 2.68 Å", "O4": "2 Ti at 1.90 and 2.10 Å (160° apart), 1 Na at 2.39 Å and 2 Gd at 2.48 and 2.65 Å"}, "shortest_distances_of_other_pairs_Å": {"Gd–Ti": 3.11, "Na–Ti": 3.16, "Na–Gd": 3.64, "Ti–Ti": 3.72}, "lowest_mixture_of_other_formulas": [{"formula": "Na4Ti5O12", "space_group": "P-3", "share_of_atoms": 0.525, "formation_energy_eV_per_atom": -2.984, "structure_is_from": "the Materials Project"}, {"formula": "Gd2Ti2O7", "space_group": "Fd-3m", "share_of_atoms": 0.275, "formation_energy_eV_per_atom": -3.59, "structure_is_from": "the Materials Project"}, {"formula": "Gd2TiO5", "space_group": "Pnma", "share_of_atoms": 0.2, "formation_energy_eV_per_atom": -3.664, "structure_is_from": "the Materials Project"}], "energy_above_that_mixture_meV_per_atom": -7}, "notes_on_the_results": {"notes": ["The lowest orders that were compared lie within 1 meV per magnetic atom of each other, so in this method the crystal would order only below about 10 K, if at all, unless other pairs of spins couple more strongly.", "Through its 10 O, Na shares faces with 1 Gd and 4 Ti, edges with 4 Gd and 4 Ti, and corners with 8 Na and 1 Gd. Through its 8 O, Gd shares faces with 1 Na and 2 Ti, edges with 4 Na and 4 Ti, and corners with 1 Na, 4 Gd and 2 Ti. Through its 6 O, Ti shares faces with 2 Na and 1 Gd, edges with 2 Na and 2 Gd, and corners with 1 Gd and 6 Ti (Ti–O–Ti 146 to 160°).", "The formation energy is relative to bcc Na, ferromagnetic hcp Gd, ω-Ti (lower in r²SCAN than its usual form) and O₂ molecules.", "The crystal lies 26 meV per atom above another structure of this formula, one from our own calculations in space group Pmc2_1. That structure has a formation energy of −3.320 eV per atom and 11.2 Å³ per atom, and is listed with 20 atoms in its primitive cell. On its own mesh of k-points, that structure's gap is 3.2 eV in r²SCAN (a full calculation may find another magnetic order, and a gap that differs by about 1 eV).", "The magnetic order is undecided, since the lowest states are too close to rank with confidence.", "The band gap is indirect, from a point near k = (0.29, 0, 0) to Γ. At their nearest, the two edges' k-points lie 0.24 Å⁻¹ apart. Both edges of the gap belong to the majority spin. The least direct gap within one spin lies at Γ. Here k is in the reciprocal axes of the conventional cell."]}, "run_times": {"relaxation_and_ground_state": ["r²SCAN single point, 3 runs (spin-polarised): from 12 s (20 atoms, 36 k-points) to 17 s (20 atoms, 200 k-points) on 16 vCPUs (AMD EPYC), summing to 41 s.", "r²SCAN single point, 2 runs (20 atoms, spin-polarised): 17 s (36 k-points, light settings) and 78 s (200 k-points) on 4 vCPUs.", "r²SCAN relaxation (20 atoms, 36 k-points, spin-polarised, 7 steps): 32 s on 4 vCPUs (AMD EPYC).", "r²SCAN single point, 4 runs (20 atoms, spin-polarised, light settings): from 25 s (36 k-points) to 38 s (54 k-points) on 4 vCPUs (Intel Xeon), summing to 2.2 min.", "r²SCAN single point, 5 runs (40 atoms, spin-polarised, light settings): from 20 s to 27 s (both of those: 24 k-points) on 16 vCPUs (Intel Xeon), summing to 2.0 min.", "r²SCAN single point with band energies, 2 runs (20 atoms, 200 k-points, spin-polarised): 37 s (bands at 47 k-points) and 44 s (bands at 72 k-points) on 16 vCPUs (AMD EPYC).", "r²SCAN single point with band energies (20 atoms, 200 k-points, bands at 7 k-points, spin-polarised): 60 s on 4 vCPUs (Intel Xeon 6975P-C).", "Together these used 86 vCPU-minutes."]}}